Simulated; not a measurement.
{"formula": "Rb3Tl2S4", "space_group": "C2/c", "property": "Bader charges", "method": {"name": "r²SCAN+rVV10, with Bader's analysis of the density", "program": "our DFT code", "known_error": "In our tests on over 100 crystals, our DFT code's and VASP's mean charges of an element differed by 0.01 e in the median, and by about 0.3 e at most, in perchlorates, where our DFT code's match a calculation with all the electrons."}, "notes": ["Sites are numbered by element in the order of the structure's list, and are given only where an element's atoms differ by 0.05 e or more.", "A Bader charge is not an oxidation state: in a salt it's usually smaller, and in an alloy it also counts how the atoms share the space.", "Our own script averages the atoms' charges, and gives any maximum of the density on a bond between two like atoms of a non-metal or metalloid to those atoms.", "Electrons between the atoms, as in an electride, count as an atom's unless the density has a maximum there.", "The values leave out spin–orbit coupling."], "structure": {"cell": {"a": 13.811, "b": 11.193, "c": 7.708, "beta": 92.8}, "sites": [["Rb", "4e", 0, 0.1149, 0.25], ["Rb", "8f", 0.1219, 0.3698, 0.5688], ["Tl", "8f", 0.1956, 0.1212, 0.9121], ["S", "8f", 0.1188, 0.3251, 0.0207], ["S", "8f", 0.1593, 0.0731, 0.5819]], "relaxed_in": "r²SCAN+rVV10", "starting_structure": "a calculated one from the Alexandria database"}, "values": {"mean_charges_e": {"Rb": 0.82, "Tl": 0.75, "S": -0.99}, "charges_of_unlike_sites_e": {"S1": -1.01, "S2": -0.96}, "mean_basin_volumes_Å3": {"Rb": 29.8, "Tl": 26.7, "S": 38.1}}, "ground_state": {"method": "r²SCAN+rVV10", "program": "our DFT code", "energy_above_hull_meV_per_atom": 67, "magnetic_order": "none"}, "run_times": {"this_property": ["Our DFT code, r²SCAN+rVV10 single point with Bader charges (18 atoms, 180 k-points): 39 s on 16 vCPUs (Intel Xeon)."]}}